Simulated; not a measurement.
{"formula": "HfTa3Nb", "space_group": "Cmcm", "property": "relaxed structure and formation energy", "method": {"name": "r²SCAN", "program": "dft", "known_error": "On alloys and other crystals with few anions or none in our tests, it missed measured formation enthalpies by 0.05 eV per atom and volumes by 1.5% on average. Its competing phases and elements may have used any of our builds. Put on one zero, their energies agreed within 0.13 meV per atom in nine of ten, but about one magnetic run in fifty ended in another state."}, "notes": ["A learned potential took the relaxation's first steps, and DFT finished it. No distortion of lower symmetry was looked for, except any that an order of spins or orbitals brings, so the crystal may be unstable against one.", "The values with spin–orbit coupling rest on a further run, with no atom moved. All the others leave it out.", "The hull is built from a list of measured and predicted phases of these elements, in the same method. Most of those were relaxed by a learned potential and then loosely by DFT, which in a few left the potential's cell as it was.", "In our tests the cohesive energies of 22 transition metals missed by 0.4 eV per atom on average, and a compound carries its elements' errors in proportion.", "The states at the Fermi level are averaged over about 0.1 eV.", "A label such as Ta1 counts that element's sites, in the structure's order.", "The formation energy is relative to hcp Hf, bcc Ta and bcc Nb.", "Our list of phases has no other structure of this formula, so none was compared."], "structure": {"cell": {"a": 4.717, "b": 16.913, "c": 4.701}, "sites": [["Hf", "4c", 0, 0.0535, 0.25], ["Ta", "4c", 0, 0.4457, 0.25], ["Ta", "4c", 0, 0.6555, 0.25], ["Ta", "4c", 0, 0.8447, 0.25], ["Nb", "4c", 0, 0.2494, 0.25]], "relaxed_in": "r²SCAN", "before_relaxation": {"source": "a calculated one from the Alexandria database", "space_group": "Cmcm", "cell": {"a": 4.725, "b": 16.97, "c": 4.724}, "sites": [["Hf", "4c", 0, 0.0534, 0.25], ["Ta", "4c", 0, 0.4458, 0.25], ["Ta", "4c", 0, 0.6549, 0.25], ["Ta", "4c", 0, 0.8452, 0.25], ["Nb", "4c", 0, 0.2494, 0.25]]}}, "values": {"formation_energy_eV_per_atom": 0.072, "energy_above_hull_meV_per_atom": 78, "cohesive_energy_eV_per_atom": 7.26, "band_gap_eV": 0.0, "states_at_fermi_level_per_eV_per_atom": 1.31, "unenhanced_sommerfeld_coefficient_mJ_per_K2_per_mol_of_atoms": 3.09, "density_g_per_cm3": 14.42, "volume_Å3_per_atom": 18.75, "magnetic_order": "none", "formation_energy_with_spin_orbit_eV_per_atom": 0.069, "band_gap_with_spin_orbit_eV": 0.0, "states_at_fermi_level_with_spin_orbit_per_eV_per_atom": 1.32, "dimensions_of_bonding": 3, "is_polar": false, "nearest_neighbours_Å": {"Ta–Nb": 2.84, "Hf–Ta": 2.91, "Ta–Ta": 2.91}, "neighbours": {"Hf": "11 Ta at 2.91 to 3.53 Å, 2 Hf at 2.97 Å and 1 Nb at 3.31 Å", "Ta1": "7 Ta (4 at 2.91, 2 at 2.98 and 1 at 3.55 Å), 6 Hf (2 at 2.98 and 4 at 3.33 Å) and 1 Nb at 3.32 Å", "Ta2": "4 Nb (2 at 2.84 and 2 at 2.85 Å), 8 Ta at 2.91 to 3.55 Å and 2 Hf at 2.92 Å", "Ta3": "4 Nb (2 at 2.84 and 2 at 2.86 Å), 7 Ta (2 at 2.91, 1 at 3.20 and 4 at 3.33 Å) and 3 Hf (2 at 2.91 and 1 at 3.53 Å)", "Nb": "9 Ta (8 at 2.84 to 2.86 and 1 at 3.32 Å), 1 Hf at 3.31 Å and 4 Nb at 3.33 Å"}, "lowest_mixture_of_other_formulas": [{"formula": "Ta", "space_group": "P-42_1m", "share_of_atoms": 0.467, "formation_energy_eV_per_atom": -0.01, "lies_below_the_elements_reference": true, "structure_is_from": "the Materials Project"}, {"formula": "Ta2Nb3", "space_group": "C2/m", "share_of_atoms": 0.333, "formation_energy_eV_per_atom": -0.005, "structure_is_by_analogy": true}, {"formula": "Hf", "share_of_atoms": 0.2}], "energy_above_that_mixture_meV_per_atom": 78}, "notes_on_the_results": {"notes": ["No lower state came from starting with parallel or opposed spins."]}, "run_times": {"relaxation_and_ground_state": ["The learned potential PET-MAD, first guess at the structure, which DFT may not use (10 atoms): 13 s on 4 vCPUs (AMD EPYC).", "r²SCAN single point, 13 runs (10 atoms): from 27 s (48 k-points, spin-polarised) to 86 s (224 k-points, spin-polarised, light settings) on 4 vCPUs (Intel Xeon), summing to 11 min.", "r²SCAN relaxation (10 atoms, 216 k-points, 6 steps): 19 s on 16 vCPUs (Intel Xeon).", "r²SCAN single point with band energies (10 atoms, 280 k-points, bands at 214 k-points): 25 s on 16 vCPUs (Intel Xeon).", "r²SCAN single point with density of states (10 atoms, 100 k-points, 800-point k-mesh for the density of states): 9 s on 16 vCPUs (Intel Xeon).", "r²SCAN+SOC single point with density of states (10 atoms, 100 k-points, 800-point k-mesh for the density of states): 45 s on 16 vCPUs (Intel Xeon).", "Together these used 72 vCPU-minutes."]}}